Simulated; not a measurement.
{"film": "amorphous In–Ga–Zn oxide (In:Ga:Zn = 2:1:2)", "defect": "two H in an oxygen vacancy", "method": "Plane-wave PAW DFT in VASP 6.6.1, with the potentials In_d, Ga_d_GW, Zn, O and H, at 450 eV, in a periodic amorphous cell of about 72 metal atoms, made self-consistent at the one k-point (¼, ¼, ¼). Each run begins with a rough one in PBEsol, which in a charged cell gives a BRMIX warning, as it starts from neutral atoms. Every run is a single point at a structure that r²SCAN relaxed in our DFT code, in a cell that a learned potential had quenched. A defect's structure is a minimum from a search about one site. It needn't be the lowest there, nor its charge the stable one. The cell has one defect for about 100 O, and a uniform background cancels any charge. Its O are matched to the perfect film's by the least movement, which also names any vacant site, and a distance from the defect is from the nearest of that site and its H. r²SCAN and LAK are meta-GGAs, and HSE06 is a screened hybrid. A hyperfine coupling, as ESR or ENDOR sees it, is between the cell's one unpaired electron and a nucleus, with the atoms at rest, scalar relativity and no spin–orbit coupling. It has an isotropic (Fermi contact) part and a dipolar one, and its principal values include both. The core's polarisation is included for O, and left out for the metals. The nuclear g-factors are 5.586 for ¹H, −0.758 for ¹⁷O, 1.231 for ¹¹⁵In, 1.344 for ⁶⁹Ga and 0.350 for ⁶⁷Zn, from PySCF's table. An atom's spin is that within its own sphere, so the atoms' spins add up to less than one, and H's small sphere holds only about 37% of a neutral H atom's. The spread is the share of the atoms over which the spin lies, by the participation ratio of their spins' sizes. The pattern's standard deviation is that in field of all the ESR lines together, resolved splittings included, from the couplings of all the cell's In, Ga and H, taken as those isotopes, over all directions, at a g of 2 and in a much greater field. It isn't one line's width, and where one nucleus gives most of it, ESR may see separate lines. In, Ga and Zn count as bonded to O within 2.65, 2.35 and 2.5 Å, and to H within 2.45, 2.2 and 2.25, and H to O within 1.3.", "film's_making": "The film is modelled by 7 cubic, periodic and stoichiometric cells of 161 atoms, with no surface and no hydrogen of their own. A learned potential cooled each from a melt, at 10 K/ps from 1,900 to 700 K, at no pressure. 1 more of this film's cells was dropped for beginning to crystallise. r²SCAN relaxed the cells to zero pressure, though a cube keeps a shear stress of about 1 GPa, and aged them: it put a vacancy (neutral, and +2) or a proton at each O, or a hydride beside each metal atom, relaxed, undid that and relaxed again, and kept any form that was over 0.04 eV lower with no O–O or metal–metal bond. A wider search can still find lower ones. A sputtered or ALD film isn't made so, and its structure may differ.", "known_errors": "Such a form is almost never the stable one, and many sites have none. Of about 2,100, 99% lay over the mean of the two neighbouring charges in HSE06, and a neutral H atom by 1.7 to 3.2 eV. In eight small radicals in r²SCAN, each element's largest principal values were on average within 3% of those of PySCF with all electrons. In another, whose spin lies in a p orbital of O, r²SCAN's isotropic part there was 50% too large, and HSE06's 4%. At a Zn with spin in its d shell, the core's term that is left out can exceed the isotropic coupling. In six defects' cells in r²SCAN, four k-points moved the largest isotropic coupling by at most 3%, though in three the gap closed, so a larger cell, which wasn't tried, might not hold the electron so. LAK's and HSE06's values are at r²SCAN's structure, and would differ at their own. No second code has repeated a film.", "lab_check": "Against the largest principal values at ten nuclei, of interstitial Zn in ZnSe, H in CaF₂, muonium in MgO and the radicals ZnH, GaO and InO, HSE06's median miss was 5%, with eight within 30%, which passes our bars of 15% and three quarters. r²SCAN's was 5%, and LAK's 6%. But the only Ga and In among them, in GaO and InO, were 46 and 68% too small in HSE06, 30 and 44% in r²SCAN, and 10 and 12% in LAK. We found no measured coupling of a vacancy, or in a film.", "series": "Hyperfine couplings: pairs of H in oxygen vacancies in amorphous In–Ga–Zn oxide (In:Ga:Zn = 2:1:2)", "cell": {"name": "cell 6, site 87", "atoms_with_no_defect": "In28 Ga14 Zn28 O91", "side_Å": 12.82, "film's_density_g/cm³": 6.03}, "charge": "+1", "hydrogen_is": "two H on metals", "metals_about_the_vacant_site_in_the_perfect_film": "In3Zn", "about_this_form": ["This form is a minimum in r²SCAN, but not in HSE06. Relaxing it in HSE06 in our DFT code led to another structure, with a move of 2.0 Å and a formation energy about 2.6 eV lower, whose highest electron lies in the conduction band. All values here, HSE06's included, are at r²SCAN's structure."], "electrons": "one fewer than O²⁻, OH⁻, H⁻ and H₂ need, as with a neutral H atom or a hole on O", "energy_over_the_mean_of_the_two_neighbouring_charges'_forms_in_HSE06_in_dft,_which_is_positive_if_this_form_is_never_the_stable_one_eV": 2.56, "spin's_spread": {"r²SCAN": 0.051, "LAK": 0.054, "HSE06": 0.04}, "atom_with_the_most_spin_in_its_sphere": {"r²SCAN": "H 161", "LAK": "H 161", "HSE06": "H 161"}, "nuclei,_which_are_any_H_and_the_atoms_with_the_most_spin_or_contact_density": [{"nucleus": "¹H of atom 161", "neighbours_(and_how_many_O_each_metal_has)": "Zn at 1.78 Å (4 O), In at 2.18 Å (4 O); nearest O at 2.37 and 2.42 Å", "spin_in_s,_p_and_d": {"r²SCAN": "0.196 0.001 0.000", "LAK": "0.193 0.000 0.000", "HSE06": "0.231 0.000 0.000"}, "isotropic_coupling_MHz": {"HSE06": 880}, "principal_values_MHz": {"HSE06": [877, 881, 883]}}, {"nucleus": "¹H of atom 160", "neighbours_(and_how_many_O_each_metal_has)": "Zn at 1.79 Å (3 O), In at 1.96 Å (4 O), In at 2.42 Å (5 O); nearest O at 2.84 and 2.85 Å", "spin_in_s,_p_and_d": {"r²SCAN": "0.022 0.000 0.000", "LAK": "0.020 0.000 0.000", "HSE06": "0.022 0.000 0.000"}, "isotropic_coupling_MHz": {"HSE06": 85.1}, "principal_values_MHz": {"HSE06": [82.4, 82.9, 89.9]}}, {"nucleus": "¹⁷O of atom 128", "neighbours_(and_how_many_O_each_metal_has)": "Zn at 1.95 Å (4 O), In at 2.07 Å (6 O), In at 2.12 Å (5 O)", "from_the_defect_Å": 2.42, "in_the_perfect_film": "Zn at 1.92 Å (4 O), In at 2.05 Å (6 O), In at 2.13 Å (6 O)", "moved_from_there_Å": 0.07, "spin_in_s,_p_and_d": {"r²SCAN": "0.003 0.112 0.000", "LAK": "0.004 0.119 0.000", "HSE06": "0.004 0.118 0.000"}, "isotropic_coupling_MHz": {"HSE06": -21.2}, "principal_values_MHz": {"HSE06": [1.0, 1.4, -66.0]}}, {"nucleus": "¹⁷O of atom 145", "neighbours_(and_how_many_O_each_metal_has)": "Zn at 2.03 Å (4 O), In at 2.18 Å (5 O), In at 2.19 Å (5 O), In at 2.21 Å (5 O)", "from_the_defect_Å": 2.37, "in_the_perfect_film": "Zn at 2.01 Å (4 O), In at 2.10 Å (4 O), In at 2.23 Å (5 O), In at 2.28 Å (6 O)", "moved_from_there_Å": 0.26, "spin_in_s,_p_and_d": {"r²SCAN": "0.003 0.076 0.000", "LAK": "0.003 0.078 0.000", "HSE06": "0.004 0.080 0.000"}, "isotropic_coupling_MHz": {"HSE06": -26.4}, "principal_values_MHz": {"HSE06": [-10.8, -10.9, -57.4]}}, {"nucleus": "⁶⁷Zn of atom 69", "neighbours": "O at 1.91, 1.95, 2.03 and 2.03 Å; H at 1.78 Å; nearest metal In at 2.91 Å", "from_the_defect_Å": 1.78, "in_the_perfect_film": "O at 1.89, 1.92, 2.01 and 2.05 Å; nearest metal In at 2.87 Å", "moved_from_there_Å": 0.21, "spin_in_s,_p_and_d": {"r²SCAN": "-0.012 -0.006 0.082", "LAK": "-0.013 -0.009 0.090", "HSE06": "-0.012 -0.003 0.067"}, "isotropic_coupling_MHz": {"HSE06": -54.6}, "principal_values_MHz": {"HSE06": [-37.6, -59.7, -66.6]}}, {"nucleus": "⁶⁷Zn of atom 46", "neighbours": "O at 1.91, 1.97 and 1.99 Å; H at 1.79 Å; nearest metal In at 2.94 Å", "from_the_defect_Å": 1.79, "in_the_perfect_film": "O at 1.93, 1.97, 2.01 and 2.02 Å; nearest metal In at 2.92 Å", "moved_from_there_Å": 0.06, "spin_in_s,_p_and_d": {"r²SCAN": "0.000 0.005 0.007", "LAK": "0.000 0.005 0.007", "HSE06": "0.001 0.005 0.005"}, "isotropic_coupling_MHz": {"HSE06": 1.1}, "principal_values_MHz": {"HSE06": [0.0, -0.9, 4.2]}}, {"nucleus": "¹¹⁵In of atom 0", "neighbours": "O at 2.16, 2.16, 2.16 and 2.19 Å; H at 1.96 and 2.18 Å; nearest metal Zn at 3.04 Å", "from_the_defect_Å": 1.96, "in_the_perfect_film": "O at 2.08, 2.15, 2.15, 2.18 and 2.19 Å; nearest metal Zn at 3.05 Å", "moved_from_there_Å": 0.04, "spin_in_s,_p_and_d": {"r²SCAN": "-0.008 -0.003 0.009", "LAK": "-0.007 -0.003 0.008", "HSE06": "-0.010 -0.003 0.010"}, "isotropic_coupling_MHz": {"HSE06": -261}, "principal_values_MHz": {"HSE06": [-245, -268, -270]}}, {"nucleus": "¹¹⁵In of atom 10", "neighbours": "O at 2.05, 2.07, 2.13, 2.26, 2.27 and 2.45 Å; nearest metal Ga at 3.07 Å", "from_the_defect_Å": 3.56, "in_the_perfect_film": "O at 2.05, 2.05, 2.14, 2.25, 2.31 and 2.43 Å; nearest metal Ga at 3.09 Å", "moved_from_there_Å": 0.05, "spin_in_s,_p_and_d": {"r²SCAN": "-0.002 -0.001 0.001", "LAK": "-0.002 -0.002 0.001", "HSE06": "-0.002 -0.001 0.001"}, "isotropic_coupling_MHz": {"HSE06": -43.0}, "principal_values_MHz": {"HSE06": [-42.1, -43.2, -43.6]}}, {"nucleus": "¹¹⁵In of atom 14", "neighbours": "O at 2.09, 2.12, 2.20, 2.21 and 2.25 Å; nearest metal In at 3.09 Å", "from_the_defect_Å": 2.49, "in_the_perfect_film": "O at 2.14, 2.15, 2.20, 2.24, 2.28 and 2.41 Å; nearest metal In at 3.18 Å", "moved_from_there_Å": 0.29, "spin_in_s,_p_and_d": {"r²SCAN": "-0.002 -0.001 0.002", "LAK": "-0.002 -0.001 0.002", "HSE06": "-0.003 -0.001 0.002"}, "isotropic_coupling_MHz": {"HSE06": -67.0}, "principal_values_MHz": {"HSE06": [-61.8, -68.6, -70.4]}}], "ESR_pattern's_standard_deviation_mT": {"whole": {"r²SCAN": 28.6, "LAK": 26.9, "HSE06": 32.9}, "without_the_nucleus_that_adds_most": {"r²SCAN": 17.2, "LAK": 17.6, "HSE06": 19.1}}, "run_times": ["r²SCAN single point with spin, and hyperfine couplings, in VASP (162 atoms): 1,398 s on 16 vCPUs (Intel Xeon).", "LAK single point with spin, and hyperfine couplings, in VASP (162 atoms): 2,523 s on 16 vCPUs (Intel Xeon).", "HSE06 single point with spin, and hyperfine couplings, in VASP (162 atoms): 3,426 s on 32 vCPUs (AMD EPYC)."]}